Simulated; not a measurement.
{"formula": "AcZnPuO6", "space_group": "P312", "property": "effective masses", "method": {"name": "r²SCAN without spin–orbit coupling or phonons, as the bare bands' conductivity masses, averaged over each edge's carriers at 300 K", "program": "The DFT code and BoltzTraP2 26.3.1", "known_error": "We have no test on magnets or on bands as narrow as its electrons', whose masses depend strongly on the functional, and whose real carriers often hop as small polarons."}, "notes": ["A carrier's mass is the harmonic mean over directions.", "The distance to the next band is the least at one k-point, among the states within 0.1 eV of the edge.", "A density-of-states mass is that of one band with both spins which would hold as many carriers.", "The moments are held in their order, which a real crystal may have lost at 300 K. Another order, even of nearly the same energy, can halve or double a heavy mass.", "In reality an actinide's 5f bands are much changed by spin–orbit coupling and by correlation, which are left out, so the figures for any edge that is made of them are only a rough guide.", "The remaining notes are on the crystal's structure and ground state.", "A partly filled 5f shell has several states in r²SCAN, and a calculation can end in one that is up to 0.1 eV per atom above the lowest, with another gap and another ranking of the magnetic orders.", "r²SCAN puts the filled 5f levels of plutonium too high and the empty ones too low, so the real gap may be much wider than r²SCAN's, as it was by 1.5 to 2 eV in our tests of three dioxides.", "With spin–orbit coupling a gap in r²SCAN is usually too narrow, so it needn't be nearer the real one than the gap without.", "r²SCAN can choose the wrong magnetic order, or give one to a crystal that really has none."], "caution": "Some of these results are doubtful; see the notes after them.", "values": {"electron_mass_mₑ": 7.2, "electron_masses_by_direction_mₑ": {"in the ab plane": 8.7, "along c": 5.3}, "electron_density_of_states_mass_mₑ": 4.6, "effective_density_of_conduction_states_at_300_K_per_cm3": 2.5e+20, "conduction_bottom_at": "Γ", "distance_to_the_next_conduction_band_of_its_spin_eV": 0.11, "distance_to_the_conduction_bottom_of_the_other_spin_eV": 0.17, "hole_mass_mₑ": 2.6, "hole_masses_by_direction_mₑ": {"in the ab plane": 2.4, "along c": 2.9}, "hole_density_of_states_mass_mₑ": 4.4, "effective_density_of_valence_states_at_300_K_per_cm3": 2.3e+20, "valence_top_at": "M", "distance_to_the_next_valence_band_of_its_spin_eV": 0.28, "distance_to_the_valence_top_of_the_other_spin_eV": 0.01}, "structure": {"cell": {"a": 5.36, "c": 5.459}, "sites": [["Zn", "1a", 0, 0, 0], ["Ac", "1d", "1/3", "2/3", 0.5], ["Pu", "1e", "2/3", "1/3", 0], ["O", "6l", 0.3485, 0.0387, 0.2091]], "relaxed_in": "r²SCAN", "starting_structure": "a calculated one from the Alexandria database"}, "ground_state": {"method": "r²SCAN", "program": "dft", "energy_above_hull_meV_per_atom": 49, "magnetic_order": "ferromagnetic", "kind_of_order_is_decided_in_this_method": false}, "notes_on_the_results": {"notes": ["The gap of these bands, 1.64 eV, is well under HSE06's, 2.79, so their edges may be other states than the real ones, or have other shapes.", "The remaining notes are on the crystal's structure and ground state.", "The ground state's moments on plutonium are the spins alone, without the orbital moments that spin–orbit coupling brings. The real moments on plutonium, and their order, may be quite different, or they may vanish.", "The magnetic order is undecided, since the lowest states are too close to rank with confidence.", "The gap depends on the order: in r²SCAN and on the same k-points, another state, with opposed spins and no net moment, has a gap that is 0.05 eV wider."]}, "run_times": {"this_property": ["r²SCAN single point with band energies, 4 runs (9 atoms, 392 k-points, spin-polarised): from 29 s (bands at 205 k-points) to 64 s (bands at 320 k-points) on 16 vCPUs (Intel Xeon), summing to 3.4 min.", "r²SCAN single point with band energies (9 atoms, 392 k-points, bands at 18 k-points, spin-polarised): 1.8 min on 4 vCPUs (Intel Xeon).", "BoltzTraP2, band interpolation and Boltzmann transport (9 atoms, 12 bands, 248 irreducible k-points): 10 s on 4 vCPUs (AMD EPYC).", "Together these used 63 vCPU-minutes."]}}